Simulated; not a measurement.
{"formula": "PbPdO2", "space_group": "Imma", "property": "optical response and colour of a metal", "method": {"name": "r²SCAN", "program": "dft", "known_error": "In our tests on 21 metals, its reflectance near 633 nm missed the measured one by 4 percentage points in the median, but by 19 to 28 in copper, TiN and AuAl₂, and in an earlier test by 38 in VN."}, "notes": ["The spectrum is that of independent particles, without local fields or spin–orbit coupling. The free electrons' damping isn't calculated, but taken as 0.1 eV. The transitions between bands are smeared by 0.1 eV, and their lifetimes, which would smooth peaks and dips, are left out.", "A reflectance is a flat surface's at normal incidence, and the colour is that of its mirror reflection in daylight. They and ε are means over polarisations. The film is free-standing and has that mean ε, and the sunlight is AM1.5G. The sphere is far smaller than the wavelength, and a value for a range is a mean over photon energy."], "caution": "Some of these results are doubtful; see the notes after them.", "values": {"unscreened_plasma_energy_of_free_electrons_eV": null, "polarisation_of_plasmon_and_onset": "none, as they are those of the mean ε", "lowest_plasmon_eV": null, "interband_onset_eV": 1.16, "reflectance_percent": {"450 nm": 35, "550 nm": 34, "633 nm": 33, "650 nm": 32}, "permittivity_at_633_nm": {"ε1": 12, "ε2": 3.7}, "interband_ε2": {"0.5 eV": 0.0, "0.75 eV": 0.26, "1 eV": 0.81, "1.25 eV": 1.1, "1.5 eV": 1.3, "2 eV": 3.9, "3 eV": 9.2, "5 eV": 11}, "colour_CIELAB": {"L*": 65, "a*": -1, "b*": -2, "C*": 2}, "sunlight_absorbed_by_an_opaque_piece_percent": 69, "daylight_through_a_10_nm_film_percent": 49, "width_of_hyperbolic_range_eV": 0.0, "absorption_of_a_small_sphere_in_water_um2_per_um3": {"400 to 700 nm": 6.3, "700 to 1350 nm": 0.85}, "mean_interband_ε2_from_800_to_2500_nm": 0.72}, "structure": {"cell": {"a": 5.465, "b": 9.458, "c": 4.711}, "sites": [["Pb", "4e", 0, 0.25, 0.4778], ["Pd", "4a", 0, 0, 0], ["O", "8g", 0.25, 0.5998, 0.25]], "relaxed_in": "r²SCAN", "starting_structure": "a measured one from the Crystallography Open Database"}, "ground_state": {"method": "r²SCAN", "program": "dft", "energy_above_hull_meV_per_atom": 0, "magnetic_order": "none"}, "notes_on_the_results": {"notes": ["In this method it is a semimetal, whose few free carriers depend on how the Fermi level is smeared. Their plasma energy comes out about 0.2 eV, which is too rough to count as a value, and the plasmon gets none either.", "Up to 8 eV, the mean ε₂ of the transitions between bands has local peaks of 9.3 at 3.0 eV and 11 at 5.0 eV. It first reaches 1 at 1.16 eV.", "At 633 nm, depending on the polarisation, it reflects 32% along a, 29% along b and 36% along c, a contrast of 7 points.", "The absorption of a small sphere of it in water has no strong, clear peak between 0.5 and 5 eV, but rises to 37 μm² per μm³ by 5 eV. The sphere's plasmon needs ε₁ near −3.5 and a small ε₂.", "From 5.21 eV to 5.70 eV, ε₁ is negative for one polarisation and positive for another. But to count as hyperbolic it has to be larger in size than ε₂ in both, and no such range is 0.05 eV wide. Within that stretch it comes nearest at 5.44 eV, where ε is −1.9 + 8.9i along a, 0.12 + 8.6i along b and 0.39 + 7.3i along c.", "The remaining notes are on the crystal's structure and ground state.", "The ground state's bands, in r²SCAN, touch or overlap only slightly, and that functional can close a real gap."]}, "run_times": {"this_property": ["r²SCAN single point with independent-particle optics (8 atoms, 576 k-points, 48 empty bands): 10 min on 4 vCPUs (AMD EPYC)."]}}